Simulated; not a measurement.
{"formula": "(NO2)TaF6", "space_group": "Cmmm", "property": "relaxed structure and formation energy", "method": {"name": "r²SCAN+rVV10", "program": "dft", "known_error": "On crystals of molecules or chains in our tests, it missed measured formation enthalpies by 0.07 eV per atom and volumes by 3% on average; but in 131 F-rich crystals, r²SCAN+rVV10, mostly without a U, made every volume smaller than the measured one, by 6% on average. Its competing phases and elements may have used any of our builds. Put on one zero, their energies agreed within 0.13 meV per atom in nine of ten, but about one magnetic run in fifty ended in another state."}, "notes": ["The values with spin–orbit coupling rest on a further run, with no atom moved. All the others leave it out.", "The hull is built from a list of measured and predicted phases of these elements, in the same method. Most of those were relaxed by a learned potential and then loosely by DFT, which in a few left the potential's cell as it was.", "In our tests the cohesive energies of 22 transition metals missed by 0.4 eV per atom on average, and a compound carries its elements' errors in proportion.", "The cohesive energy is relative to free atoms, and not to free molecules.", "A label such as F1 counts that element's sites, in the structure's order.", "The formation energy is relative to bcc Ta, N₂ molecules, O₂ molecules and F₂ molecules.", "Our list of phases has no other structure of this formula, so none was compared.", "In a wide-gap oxide of Ti, V, Nb, Ta, Mo or W, the gap in r²SCAN+rVV10 is typically 0 to 15% below the measured edge of absorption, by our tests."], "structure": {"cell": {"a": 6.783, "b": 6.893, "c": 5.568}, "sites": [["Ta", "2a", 0, 0, 0], ["N", "2c", 0.5, 0, 0.5], ["O", "4j", 0, 0.3384, 0.5], ["F", "4i", 0, 0.2753, 0], ["F", "8o", 0.1959, 0, 0.2462]], "relaxed_in": "r²SCAN+rVV10", "before_relaxation": {"source": "a calculated one, made by putting other elements into a structure from the Materials Project or the Crystallography Open Database and relaxing it with the learned potential PET-OMat", "space_group": "Cmmm", "cell": {"a": 7.044, "b": 7.786, "c": 5.694}, "sites": [["Ta", "2a", 0, 0, 0], ["N", "2c", 0.5, 0, 0.5], ["O", "4j", 0, 0.3538, 0.5], ["F", "4i", 0, 0.2467, 0], ["F", "8o", 0.1925, 0, 0.2412]]}}, "values": {"formation_energy_eV_per_atom": -2.381, "energy_above_hull_meV_per_atom": 0, "cohesive_energy_eV_per_atom": 4.8, "band_gap_eV": 4.34, "gap_is_direct": false, "least_direct_gap_eV": 4.4, "density_g_per_cm3": 4.35, "volume_Å3_per_atom": 13.02, "magnetic_order": "none", "formation_energy_with_spin_orbit_eV_per_atom": -2.379, "band_gap_with_spin_orbit_eV": 4.33, "least_direct_gap_with_spin_orbit_eV": 4.4, "dimensions_of_bonding": 0, "is_polar": false, "nearest_neighbours_Å": {"N–O": 1.11, "Ta–F": 1.9}, "neighbours": {"Ta": "6 F (2 at 1.90 and 4 at 1.91 Å) [TaF₆ octahedron]", "N": "2 O at 1.11 Å (180° apart)", "O": "1 N at 1.11 Å", "F1": "1 Ta at 1.90 Å", "F2": "1 Ta at 1.91 Å"}, "lowest_mixture_of_other_formulas": [{"formula": "TaF5", "space_group": "C2/m", "share_of_atoms": 0.6, "formation_energy_eV_per_atom": -3.488, "structure_is_from": "the Materials Project"}, {"formula": "NO2F", "space_group": "Cc", "share_of_atoms": 0.4, "formation_energy_eV_per_atom": -0.532, "structure_is_by_analogy": true}], "energy_above_that_mixture_meV_per_atom": -76}, "notes_on_the_results": {"notes": ["DFT reaches this structure both by itself and after a learned potential has taken the relaxation's first steps. No distortion of lower symmetry was looked for, except any that an order of spins or orbitals brings, so the crystal may be unstable against one.", "The strongest bonds, judged by their lengths, form separate TaF₆ and NO₂ groups, and the shortest contact between those is N–F at 2.50 Å.", "No moments survive from a start with parallel spins.", "The band gap is indirect, from the zone-boundary point k = (0.5, 0.5, 0) to the zone-boundary point k = (0, 1, 0.5). The least direct gap lies at the zone-boundary point k = (0, 1, 0). Here k is in the reciprocal axes of the conventional cell."]}, "run_times": {"relaxation_and_ground_state": ["r²SCAN+rVV10 single point, 3 runs (10 atoms): from 3 s (72 k-points, spin-polarised) to 6 s (60 k-points, spin-polarised) on 4 vCPUs, summing to 13 s.", "r²SCAN+rVV10 relaxation, 4 runs (10 atoms): from 6 s (48 k-points, 6 steps) to 28 s (288 k-points, 2 steps) on 4 vCPUs (Intel Xeon), summing to 58 s.", "r²SCAN+rVV10 single point with band energies, 2 runs (10 atoms, 64 k-points): 10 s (bands at 28 k-points) and 13 s (bands at 91 k-points) on 4 vCPUs (Intel Xeon).", "r²SCAN+rVV10+SOC single point with band energies (10 atoms, 48 k-points, bands at 11 k-points): 7 s on 4 vCPUs (AMD EPYC 9R45).", "Together these used 6.7 vCPU-minutes."]}}